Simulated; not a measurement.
{"formula": "Sr2NiRh3Sn4", "space_group": "P-4m2", "property": "optical response and colour of a metal", "method": {"name": "r²SCAN", "program": "dft", "known_error": "In our tests on 21 metals, its reflectance near 633 nm missed the measured one by 4 percentage points in the median, but by 19 to 28 in copper, TiN and AuAl₂, and in an earlier test by 38 in VN."}, "notes": ["The spectrum is that of independent particles, without local fields or spin–orbit coupling. The free electrons' damping isn't calculated, but taken as 0.1 eV. The transitions between bands are smeared by 0.1 eV, and their lifetimes, which would smooth peaks and dips, are left out.", "A reflectance is a flat surface's at normal incidence, and the colour is that of its mirror reflection in daylight. They and ε are means over polarisations. The film is free-standing and has that mean ε, and the sunlight is AM1.5G. The sphere is far smaller than the wavelength, and a value for a range is a mean over photon energy.", "The lowest plasmon is taken as the first energy at which ε₁ rises through zero with an ε₂ under 2, or under 5 if that zero is sharp. The strongest peak of energy loss can lie far higher. Over 8 eV ε₁ often grazes zero, so the plasmon can be many eV wide, and another zero could have counted. Its energy hasn't been tested against measurement."], "values": {"unscreened_plasma_energy_of_free_electrons_eV": 4.06, "least_unscreened_plasma_energy_over_polarisations_eV": 2.54, "polarisation_of_plasmon_and_onset": "across c", "lowest_plasmon_eV": 11.87, "interband_onset_eV": null, "reflectance_percent": {"450 nm": 46, "550 nm": 57, "633 nm": 60, "650 nm": 60}, "permittivity_at_633_nm": {"ε1": -6.8, "ε2": 12}, "interband_ε2": {"0.5 eV": 91, "0.75 eV": 51, "1 eV": 30, "1.25 eV": 22, "1.5 eV": 15, "2 eV": 11, "3 eV": 6.3, "5 eV": 6.3}, "plasmonic_quality_−ε1/ε2_at_633_nm": 0.57, "colour_CIELAB": {"L*": 80, "a*": 0, "b*": 11, "C*": 11}, "sunlight_absorbed_by_an_opaque_piece_percent": 36, "daylight_through_a_10_nm_film_percent": 40, "width_of_hyperbolic_range_eV": 0.0, "absorption_of_a_small_sphere_in_water_um2_per_um3": {"400 to 700 nm": 31, "700 to 1350 nm": 6.1}, "mean_interband_ε2_from_800_to_2500_nm": 37}, "structure": {"cell": {"a": 4.59, "c": 10.458}, "sites": [["Sr", "2g", 0, 0.5, 0.2412], ["Ni", "1a", 0, 0, 0], ["Rh", "1b", 0.5, 0.5, 0], ["Rh", "2g", 0, 0.5, 0.6301], ["Sn", "1c", 0.5, 0.5, 0.5], ["Sn", "1d", 0, 0, 0.5], ["Sn", "2g", 0, 0.5, 0.8828]], "relaxed_in": "r²SCAN", "starting_structure": "a calculated one from the Alexandria database"}, "ground_state": {"method": "r²SCAN", "program": "dft", "energy_above_hull_meV_per_atom": 36, "magnetic_order": "none"}, "notes_on_the_results": {"notes": ["The free electrons' plasma energy is 4.06 eV (4.6 across c and 2.5 along c). The plasmon is given for light polarised across c, where the crystal conducts best. That polarisation's ε₁ first rises through zero at 3.56 eV, but with an ε₂ of 5.2 that is too damped to count as a plasmon. The lowest zero that is sharp, or has little loss, is the plasmon at 11.87 eV.", "Up to 8 eV, the mean ε₂ of the transitions between bands has a local peak of 6.4 at 5.0 eV. For light polarised across c, the ε₂ of the transitions between bands is already over 1 at 0.3 eV, the lowest energy that is looked at, so no onset is given. A clear window, in which it stays under 1 just above the plasmon, is looked for only where the plasmon lies under 5 eV.", "At 633 nm, depending on the polarisation, it reflects 59% across c and 61% along c, a contrast of 2 points.", "The absorption of a small sphere of it in water has no strong, clear peak between 0.5 and 5 eV. The sphere's plasmon needs ε₁ near −3.5 and a small ε₂.", "From 5.04 eV to 5.55 eV, ε₁ is negative for one polarisation and positive for another, and that is the widest of several such stretches. But to count as hyperbolic it has to be larger in size than ε₂ in both, and no such range is 0.05 eV wide. Within that stretch it comes nearest at 5.28 eV, where ε is 1.4 + 6.3i across c and −0.62 + 5.6i along c."]}, "run_times": {"this_property": ["r²SCAN single point with independent-particle optics (10 atoms, 294 k-points, 147-point k-mesh for the optics, 170 bands, k·p interpolation between the k-points): 1.8 min on 4 vCPUs (AMD EPYC)."]}}